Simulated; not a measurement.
{"formula": "Y2Sc2Si2O", "space_group": "I4/mmm", "property": "relaxed structure and formation energy", "method": {"name": "r²SCAN", "program": "dft", "known_error": "On alloys and other crystals with few anions or none in our tests, it missed measured formation enthalpies by 0.05 eV per atom and volumes by 1.5% on average. Its competing phases and elements may have used one too. Put on one zero, their energies agreed within 0.13 meV per atom in nine of ten, but about one magnetic run in fifty ended in another state."}, "notes": ["A learned potential took the relaxation's first steps, and DFT finished it. No distortion of lower symmetry was looked for, except any that an order of spins or orbitals brings, so the crystal may be unstable against one.", "The hull is built from a list of measured and predicted phases of these elements, in the same method. Most of those were relaxed by a learned potential and then loosely by DFT, which in a few left the potential's cell as it was.", "In our tests the cohesive energies of 22 transition metals missed by 0.4 eV per atom on average, and a compound carries its elements' errors in proportion.", "The states at the Fermi level are averaged over about 0.1 eV.", "Our list of phases has no other structure of this formula, so none was compared.", "r²SCAN can give a metal moments that are too large, or that the real one lacks, and can choose the wrong order."], "values": {"formation_energy_eV_per_atom": -1.552, "energy_above_hull_meV_per_atom": 0, "cohesive_energy_eV_per_atom": 5.62, "band_gap_eV": 0.0, "states_at_fermi_level_per_eV_per_atom": 0.37, "unenhanced_sommerfeld_coefficient_mJ_per_K2_per_mol_of_atoms": 0.88, "density_g_per_cm3": 4.12, "volume_Å3_per_atom": 19.56, "magnetic_order": "ferromagnetic", "kind_of_order_is_decided_in_this_method": true, "net_moment_μB_per_formula_unit": 1.61, "dimensions_of_bonding": 3, "is_polar": false, "nearest_neighbours_Å": {"Sc–O": 2.11, "Y–O": 2.69, "Sc–Si": 2.9}, "neighbours": {"Y": "1 O at 2.69 Å, 5 Si (1 at 3.04 and 4 at 3.06 Å) and 4 Sc at 3.41 Å", "Sc": "2 O at 2.11 Å (180° apart), 4 Si at 2.90 Å, 4 Sc at 2.98 Å and 4 Y at 3.41 Å", "Si": "4 Sc at 2.90 Å and 5 Y (1 at 3.04 and 4 at 3.06 Å)", "O": "4 Sc at 2.11 Å and 2 Y at 2.69 Å [OSc₄Y₂ octahedron]"}, "shortest_distances_of_other_pairs_Å": {"Y–Y": 3.79, "Si–Si": 3.99}, "lowest_mixture_of_other_formulas": [{"formula": "Y2ScSi2", "space_group": "P4/mbm", "share_of_atoms": 0.318, "formation_energy_eV_per_atom": -0.831, "structure_is_by_analogy": true}, {"formula": "Sc5Si3", "space_group": "P6_3/mcm", "share_of_atoms": 0.254, "formation_energy_eV_per_atom": -0.81, "structure_is_from": "the Materials Project"}, {"formula": "Y2O3", "space_group": "Ia-3", "share_of_atoms": 0.238, "formation_energy_eV_per_atom": -3.871, "structure_is_from": "the Materials Project"}, {"formula": "YScSi", "space_group": "I4/mmm", "share_of_atoms": 0.191, "formation_energy_eV_per_atom": -0.737, "structure_is_by_analogy": true}], "energy_above_that_mixture_meV_per_atom": -21}, "structure": {"cell": {"a": 4.211, "c": 15.444}, "sites": [["Y", "4e", 0, 0, 0.1741], ["Sc", "4c", 0, 0.5, 0], ["Si", "4e", 0, 0, 0.3708], ["O", "2a", 0, 0, 0]], "relaxed_in": "r²SCAN", "before_relaxation": {"source": "a guess, made by putting other elements into another crystal's structure, and relaxing or resizing it with learned potentials", "space_group": "I4/mmm", "cell": {"a": 4.229, "c": 15.235}, "sites": [["Y", "4e", 0, 0, 0.1728], ["Sc", "4c", 0, 0.5, 0], ["Si", "4e", 0, 0, 0.371], ["O", "2a", 0, 0, 0]]}}, "notes_on_the_results": {"notes": ["The formation energy is relative to hcp Y (ferromagnetic in r²SCAN, unlike the real metal; the moments lower that metal by about 40 meV per Y atom), hcp Sc (ferromagnetic in r²SCAN, unlike the real metal; the moments lower that metal by about 40 meV per Sc atom), diamond Si and O₂ molecules.", "The relaxed crystal is itself among the listed phases, one built by analogy with a form of Y₂Sc₂Si₂C."]}, "run_times": {"relaxation_and_ground_state": ["The learned potential PET-MAD, first guess at the structure, which DFT may not use (7 atoms): 11 s on 4 vCPUs (Intel Xeon).", "r²SCAN single point, 10 runs: from 8 s (7 atoms, 64 k-points, spin-polarised) to 28 s (14 atoms, 144 k-points, spin-polarised, light settings) on 4 vCPUs (AMD EPYC), summing to 2.7 min.", "r²SCAN single point, 4 runs (14 atoms, 144 k-points, spin-polarised, light settings): 11 to 22 s each on 16 vCPUs (AMD EPYC), summing to 58 s.", "r²SCAN relaxation (7 atoms, 400 k-points, spin-polarised, 5 steps): 12 s on 16 vCPUs (AMD EPYC).", "r²SCAN relaxation (7 atoms, 400 k-points, 5 steps): 16 s on 4 vCPUs (AMD EPYC).", "r²SCAN single point (28 atoms, 108 k-points, spin-polarised, light settings): 41 s on 16 vCPUs (AMD EPYC).", "r²SCAN single point with band energies (7 atoms, 800 k-points, bands at 172 k-points, spin-polarised): 20 s on 16 vCPUs (AMD EPYC).", "Together these used 48 vCPU-minutes."]}}